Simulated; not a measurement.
{"formula": "InAlP2", "space_group": "I-42d", "property": "point defect", "of": {"defect": "Tb on In's site"}, "method": {"name": "HSE06 supercell at one k-point, with the atoms held where r²SCAN left them after a search in PBEsol, and corrected for its size, with the 4f electrons of Tb held in the core, as many as Tb³⁺ has", "program": "VASP 6.6.1, with our DFT code for the band gap and the permittivities, and pydefect 0.10.1 for the correction", "known_error": "This sort of defect wasn't checked systematically, but donors' levels deeper than 0.1 eV were 0.3 eV from measured ones on average, and anion vacancies' 0.5 eV; any level at which the 4f shell of Tb gains or loses an electron is missing, and so is any charge that needs one."}, "notes": ["Charges from +2 to −2 were calculated, in a supercell of 48 atoms whose images lie 10.6 Å apart. There, at one mean-value k-point, away from Γ, VASP relaxed 16 defect structures with PBEsol, and then, with r²SCAN, the best at each charge that the defect held. A relaxation stops, often at its first step in the second functional, once it is predicted to gain under 4 meV more in the first or 8 meV in the second, and that gain is counted. One that runs out of steps may have up to 50 meV left. The size correction (after Kumagai and Oba) uses a static permittivity of 10.9 to 11.1 by axis.", "The 4f electrons of Tb are held in the core, so any band edge, level or trapping that they would bring is left out.", "An electron that might trap itself beside it wasn't sought. Only the nearest neighbours are listed, so longer bonds may be left out.", "The remaining notes are on the crystal's structure and ground state.", "The gap in r²SCAN is typically 20 to 30% too narrow, by our tests."], "structure": {"cell": {"a": 5.691, "c": 11.327}, "sites": [["In", "4a", 0, 0, 0], ["Al", "4b", 0, 0, 0.5], ["P", "8d", 0.2773, 0.25, 0.125]], "relaxed_in": "r²SCAN", "starting_structure": "a calculated one from the Alexandria database"}, "values": {"host_band_gap_eV": 2.36, "stable_charges": [0], "transition_levels": []}, "ground_state": {"method": "r²SCAN", "program": "our DFT code", "energy_above_hull_meV_per_atom": 0, "magnetic_order": "none"}, "notes_on_the_results": {"notes": ["VASP then ran HSE06 on two of the defect's structures and on the perfect cell, with the atoms held. Those are the states that were stable in r²SCAN or might become so, and the hybrid hasn't tested any other charge. The valence-band top is the perfect cell's highest level, moved by r²SCAN's step from its k-point to the true top, and the gap of 2.4 eV is HSE06's by our DFT code.", "The defect is neutral at every Fermi level, with no level found in the gap. No positive state was found to be stable in the gap. No negative state was found to be stable in the gap (though the crossing (0/−1) lies only 0.31 eV inside the conduction band).", "Counting from the valence-band top, the study from r²SCAN's energies, in the same gap, has no level in the gap.", "At a charge of 0, it has 4 P at 2.70 Å, where In had 4 P at 2.55 Å."]}, "run_times": {"this_property": ["Our DFT code, r²SCAN single point (8 atoms, 75 k-points): 5 s on 4 vCPUs (AMD EPYC).", "Our DFT code, HSE06 single point with band energies (8 atoms, 75 k-points, bands at 3 k-points): 38 s on 16 vCPUs (AMD EPYC).", "Our DFT code, r²SCAN single point with band energies (8 atoms, 5×5×5 k-mesh, bands at 4 k-points): 6 s on 4 vCPUs (AMD EPYC).", "Our DFT code, r²SCAN DFPT Γ-point phonons, permittivity and Born charges with their ground state (8 atoms, 75 k-points, 7×7×7 k-mesh for the density and further k-points of its own for the field's response): 26 s on 16 vCPUs (AMD EPYC).", "pydefect, finite-size charge corrections, 18 runs: 2 to 3 s each on 4 vCPUs, summing to 37 s.", "Its runs, timed or not, include those on the perfect crystal, and the semilocal search for the defect's structures."]}}